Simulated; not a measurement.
{"formula": "Al3O3N", "space_group": "Pnma", "property": "surface energy and band edges", "of": {"face": "(1 1 0)", "termination": "half a plane of Al, with Al2O3N at 1.02 Å and Al at 2.02 Å beneath it as cut"}, "method": {"name": "r²SCAN on a slab, with HSE06 for the band edges that are marked so", "program": "dft", "known_error": "In our tests on ten faces, ionisation energies were on average 0.4 eV off in HSE06 and 0.8 in r²SCAN, and up to 1.1 and 1.7 too low (MgO), and seven faces' affinities 0.3 and 0.4 eV off on average, and up to 0.9 and 1.2; the surface energy is untested."}, "notes": ["The band edges are the crystal's own, and leave out the face's states in the gap.", "The cut leaves half of one plane on each side, and a face that ends in a whole plane can have very different values.", "The cut breaks 12.6 Al–O (1.84 to 1.96 Å) and 6.3 Al–N (1.81 to 1.90 Å) bonds per nm², for the two new faces together.", "The slab is bare and stoichiometric. A learned potential (PET-OMat) chose its cut and starting positions, from which r²SCAN relaxed it, with its middle held. A reconstruction may have been missed.", "The remaining notes are on the crystal's structure and ground state.", "The gap in r²SCAN is typically 20 to 30% too narrow, by our tests."], "caution": "Some of these results are doubtful; see the notes after them.", "values": {"surface_energy_J_per_m2": 1.61, "ionisation_energy_eV": 5.67, "electron_affinity_eV": 0.62, "ionisation_energy_hse06_eV": 6.29, "electron_affinity_hse06_eV": 0.39, "gap_at_face_eV": 4.14, "empty_surface_states_below_conduction_bottom_eV": 0.91, "tensile_surface_stress_averaged_over_directions_N_per_m": 3.7, "outer_atoms_move_out_from_slab_middle_A": {"Al": -1.21}}, "structure": {"cell": {"a": 5.66, "b": 5.613, "c": 7.995}, "sites": [["Al", "4a", 0, 0, 0], ["Al", "4c", 0.007, 0.25, 0.3822], ["Al", "4c", 0.2499, 0.25, 0.7429], ["O", "4c", 0.2405, 0.25, 0.9876], ["O", "8d", 0.0017, 0.0134, 0.7539], ["N", "4c", 0.2729, 0.25, 0.5083]], "relaxed_in": "r²SCAN", "starting_structure": "a calculated one from the Alexandria database", "slab": {"atoms": 140, "thickness_A": 19.9, "surface_cell": {"a": 7.97, "b": 8.0, "gamma": 90.0}}}, "ground_state": {"method": "r²SCAN", "program": "dft", "energy_above_hull_meV_per_atom": 54, "magnetic_order": "none"}, "notes_on_the_results": {"notes": ["Relaxing forms new Al–O bonds of 1.87 Å in place of severed ones.", "It moves Al atoms by up to 2.0 Å, so the values are of a face that has rearranged, and may no longer end as it was cut."]}, "run_times": {"this_property": ["The learned potential PET-OMat, first guess at the structure, which DFT may not use (28 atoms): 11 s on 4 vCPUs (AMD EPYC).", "The learned potential PET-OMat, screening and relaxations of candidate slabs, 3 runs (at most 128 atoms): from 2.9 min (1 face) to 11 min (12 faces) on 16 vCPUs (AMD EPYC), summing to 17 min.", "r²SCAN relaxation in a fixed cell, 8 runs (9 k-points, cell with vacuum): from 17 s (56 atoms, 5 steps) to 53 s (140 atoms, 5 steps) on 16 vCPUs (AMD EPYC), summing to 3.8 min.", "r²SCAN single point, 9 runs (cell with vacuum): from 15 s (84 atoms, 4 k-points) to 42 s (140 atoms, 9 k-points) on 16 vCPUs (AMD EPYC), summing to 3.5 min.", "r²SCAN single point, 6 runs: from 12 s (28 atoms, 60 k-points) to 33 s (56 atoms, 6 k-points, cell with vacuum) on 4 vCPUs (AMD EPYC), summing to 2.1 min.", "r²SCAN single point with band energies, 4 runs (cell with vacuum): from 49 s (84 atoms, 12 k-points, bands at 22 k-points) to 88 s (140 atoms, 9 k-points, bands at 16 k-points) on 16 vCPUs (AMD EPYC), summing to 4.2 min.", "r²SCAN single point with band energies, 2 runs (28 atoms, bands at 1 k-point): 8 s (24 k-points) and 9 s (36 k-points) on 4 vCPUs (AMD EPYC).", "HSE06 single point, 5 runs: from 14 s (28 atoms, 24 k-points) to 80 s (84 atoms, 4 k-points, cell with vacuum) on 16 vCPUs (AMD EPYC), summing to 4.2 min.", "Together these used 9.0 vCPU-hours.", "These runs were for 4 cuts of its faces together."]}}